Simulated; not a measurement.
{"formula": "Hg2PaCl5", "space_group": "I4/mmm", "property": "magnetic ground state among collinear orders", "method": {"name": "r²SCAN+rVV10", "program": "dft", "known_error": "On compounds of Ce, Yb and the actinides in our tests, it told rightly whether a magnet has a net moment or is an antiferromagnet in 29 of 41, and gave moments to 30 of 43 that have no magnetic order. Its competing phases and elements may have used any of our builds. Put on one zero, their energies agreed within 0.13 meV per atom in nine of ten, but about one magnetic run in fifty ended in another state."}, "notes": ["The moments are spins alone, and a site's is that within a sphere whose radius is about 0.4 of its atom's shortest bond.", "The values with spin–orbit coupling rest on a further run, with no atom moved and the spins started along c. All the others leave it out.", "The polarisation is averaged over about 0.1 eV.", "Few compounds of Pa have been made, so a missing competing phase is likelier than usual.", "A partly filled 5f shell has several states in r²SCAN, and a calculation can end in one that is up to 0.1 eV per atom above the lowest, with another gap and another ranking of the magnetic orders.", "The moments on protactinium are the spins alone, without the orbital moment, which opposes the spin and is usually as large or larger. The real moments on protactinium, and their order, may be quite different, or they may vanish.", "r²SCAN+rVV10 can give a metal moments that are too large, or that the real one lacks, and can choose the wrong order."], "caution": "Some of these results are doubtful; see the notes after them.", "values": {"magnetic_order": "ferromagnetic", "kind_of_order_is_decided_in_this_method": false, "net_moment_μB_per_formula_unit": 0.6, "magnetisation_T": 0.028, "site_moments_μB": {"Pa": 0.55}, "spin_polarisation_at_fermi_level_percent": 94, "with_spin_orbit": {"sizes_of_spin_moments_μB": {"Pa": 0.42}, "net_spin_moment_μB_per_formula_unit": 0.45}, "without_it_on_the_same_k_points": {"sizes_of_spin_moments_μB": {"Pa": 0.56}, "net_spin_moment_μB_per_formula_unit": 0.63}, "list_of_orders": [{"order": "parallel spins", "energy_meV_per_magnetic_atom": 0}, {"order": "spins opposed in none of the Pa–Pa pairs at 5.49 Å and half at 7.32 Å", "energy_meV_per_magnetic_atom": 0.1}, {"order": "spins opposed in none of the Pa–Pa pairs at 5.49 Å and all at 7.32 Å (0.4 μB on Pa)", "energy_meV_per_magnetic_atom": 0.5}, {"order": "spins opposed in all of the Pa–Pa pairs at 5.49 Å and half at 7.32 Å (0.4 μB on Pa)", "energy_meV_per_magnetic_atom": 0.6}]}, "structure": {"cell": {"a": 9.589, "c": 5.495}, "sites": [["Hg", "4d", 0, 0.5, 0.25], ["Pa", "2a", 0, 0, 0], ["Cl", "2b", 0, 0, 0.5], ["Cl", "8h", 0.1872, 0.1872, 0]], "relaxed_in": "r²SCAN+rVV10", "starting_structure": "a calculated one from the Alexandria database"}, "ground_state": {"method": "r²SCAN+rVV10", "program": "dft", "energy_above_hull_meV_per_atom": 67}, "notes_on_the_results": {"notes": ["By their coarse meshes of k-points, the list's energies can be several meV off.", "The magnetic order is undecided, since the lowest states are too close to rank with confidence. One of them has opposed spins and no net moment, and the values are for another. The pairs that Cl bridges at over 140° are Pa–Cl–Pa at 5.49 Å (180°).", "This is the lowest state found from 11 collinear starts. The list's distances and energies, per Pa, are from rougher runs with fewer k-points, on the structure relaxed from parallel spins. With the full k-points, and relaxed only where that promised a gain, the best other state lies 0.1 meV per Pa higher. The list leaves out the state without moments, which lies at +90.", "r²SCAN puts the filled 5f levels of protactinium too high and the empty ones too low, which can close a gap, and then makes its magnetic order and spin polarisation unreliable. Such salts are usually insulators, so the real crystal may well have a gap."]}}